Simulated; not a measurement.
{"formula": "La3NiGa", "space_group": "C2/m", "property": "orbital make-up of the electronic states", "method": {"name": "r²SCAN, with Löwdin's projections of the states", "program": "our DFT code", "known_error": "In our tests on 61 crystals, our DFT code and VASP agreed within 0.05 eV on a centre and 1 point on a share nine times in ten, but another choice of orbitals often changes a share by 10 to 60% of itself, and typically moves a centre by 0.1 eV, or by 0.3 for an early metal's d and 0.7 for a metal's p."}, "notes": ["Our DFT code projects the states on free atoms' orbitals, made orthogonal by Löwdin's method, and our own script averages over energy, so counts and shares are approximate.", "A shell's centre is the mean energy of the middle 80% of its filled states, over all its element's atoms, and its marks are the means around their 10% and 90% points. Its count includes its share of the bonds, so a formally empty shell has one too.", "Energies are from the Fermi level, and states are counted down to −12 eV, or −17 for La 5d, Ga 4s and Ga 4p. A shell may have gaps between its marks, so its centre is a mean and needn't be a level. Weight in a distant band can pull a mark far out, and the centre too.", "Densities of states are of both spins, and are converged to about 5%, except beside narrow peaks and in dips. Those at the Fermi level are averaged over about 0.1 eV, so beside a steep edge they take in its tail.", "The rest of the states lies in shells that aren't named, such as most elements' outer s, or in no orbital, as between the atoms. Most metals' empty p shells aren't projected on, so their neighbours' counts and shares take in part of that weight.", "The d shell of La is wide enough to take in part of the neighbours' states, so its weight in the filled states and at the Fermi level can be too high.", "The f shell of La is empty in the free atom, so its count is mixed in from other states, and its weight in the filled states and at the Fermi level depends much on the projection."], "values": {"filled_shells": {"La 5d": {"electrons_per_atom": 2.3, "centre_eV": -1.59, "lower_mark_eV": -4.2, "upper_mark_eV": -0.3}, "La 4f": {"electrons_per_atom": 0.2, "centre_eV": -1.2, "lower_mark_eV": -2.8, "upper_mark_eV": -0.2}, "Ni 3d": {"electrons_per_atom": 8.8, "centre_eV": -1.85, "lower_mark_eV": -2.4, "upper_mark_eV": -1.2}, "Ga 4s": {"electrons_per_atom": 1.1, "centre_eV": -6.13, "lower_mark_eV": -7.3, "upper_mark_eV": -4.1}, "Ga 4p": {"electrons_per_atom": 2.1, "centre_eV": -1.69, "lower_mark_eV": -4.2, "upper_mark_eV": -0.7}}, "states_at_the_fermi_level_per_eV_per_atom": 0.89, "mean_states_per_eV_per_atom_in_ranges_from_the_fermi_level": {"−1.5 to 0 eV": 1.0, "−0.3 to 0 eV": 0.78, "0 to 0.3 eV": 0.77, "0 to 1.5 eV": 1.16}, "shares_at_the_fermi_level_percent": {"La 5d": 66, "Ni 3d": 8, "La 4f": 8, "Ga 4p": 6, "the rest": 12}, "states_at_the_fermi_level_per_eV_per_atom_of_its_element": {"La 5d": 0.98, "La 4f": 0.12, "Ni 3d": 0.36, "Ga 4s": 0.022, "Ga 4p": 0.26}}, "structure": {"cell": {"a": 8.996, "b": 6.893, "c": 9.389, "beta": 115.75}, "sites": [["La", "4i", 0.1109, 0, 0.3025], ["La", "4i", 0.2802, 0, 0.6725], ["La", "4i", 0.3232, 0, 0.0872], ["Ni", "4g", 0, 0.1899, 0], ["Ga", "4h", 0, 0.3174, 0.5]], "relaxed_in": "r²SCAN", "starting_structure": "a calculated one from the Alexandria database"}, "ground_state": {"method": "r²SCAN", "program": "our DFT code", "energy_above_hull_meV_per_atom": 28, "magnetic_order": "none"}, "notes_on_the_results": {"notes": ["Within 1.5 eV of the Fermi level the density of states, per eV and atom and averaged over about 0.1 eV, is highest (2.26) at the lower end of that range. Within 1.5 eV of the Fermi level it is lowest (0.68) at −0.75 eV."]}, "run_times": {"this_property": ["Our DFT code, r²SCAN single point with density of states (10 atoms, 7×7×7 k-mesh, 13×13×13 k-mesh for the density of states): 86 s on 16 vCPUs (AMD EPYC)."]}}